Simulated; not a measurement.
{"formula": "Ga7AlSb8", "space_group": "F-43m", "property": "phonon spectrum", "method": {"name": "harmonic phonons by finite displacements in r²SCAN+rVV10", "program": "The DFT code for the forces and phonopy 4.13 for the interpolation, with our own scripts for the force constants and sums", "known_error": "In our tests of r²SCAN on insulators without moments, the highest optical frequency at Γ, without any longitudinal shift, was typically 1.3% from the measured one (91 crystals) and the entropy at 298 K 1.2% (62), with nine in ten within about 6 and 4%, but one soft polar mode was 30% too low."}, "notes": ["The force constants are from frozen waves at 3 distinct wavevectors, on a superlattice that is at least 17 Å across.", "The LO–TO splitting is from Born charges and ε∞ found by perturbation theory with r²SCAN.", "The optical frequencies at Γ are without the shift of the longitudinal modes.", "The sums over the modes are given whether or not the crystal survives to each temperature, and leave out anharmonicity and thermal expansion.", "An instability between the calculated wavevectors could be missed, as could a weak one to a uniform strain.", "The Debye temperature is that of a Debye spectrum with the same mean frequency, and can lie far from the usual one, which rests on the sound waves.", "The dispersion's lines are in the reciprocal axes of the conventional cell, and run from Γ up to the wave that doubles the primitive cell. A point with * is interpolated, which is least sure for the lowest branches, and can make a real mode imaginary. At ζ = 0 the longitudinal modes have their shift for that direction.", "The values leave out spin–orbit coupling.", "The remaining notes are on the crystal's structure and ground state.", "Without spin–orbit coupling, a narrow gap in r²SCAN+rVV10 of a compound of Sb, Te, Hg or Tl can be too wide as well as too narrow.", "With spin–orbit coupling a gap in r²SCAN+rVV10 is usually too narrow, so it needn't be nearer the real one than the gap without."], "structure": {"cell": {"a": 12.222}, "sites": [["Ga", "4a", 0, 0, 0], ["Ga", "24g", 0.0002, 0.25, 0.25], ["Al", "4b", 0.5, 0.5, 0.5], ["Sb", "16e", 0.3746, 0.3746, 0.3746], ["Sb", "16e", 0.875, 0.875, 0.875]], "relaxed_in": "r²SCAN+rVV10", "starting_structure": "an ordered model of a disordered alloy, made by putting other elements into a structure from the Materials Project or the Crystallography Open Database and relaxing it with the learned potential PET-OMat"}, "values": {"has_imaginary_modes": false, "highest_frequency_cm-1": 324, "optical_frequencies_at_gamma_cm-1": [44, 44, 44, 45, 45, 47, 47, 47, 56, 56, 56, 60, 60, 60, 156, 156, 156, 157, 161, 161, 163, 202, 203, 203, 203, 208, 208, 208, 209, 209, 209, 214, 214, 214, 217, 217, 218, 218, 218, 224, 224, 224, 322, 322, 322], "highest_longitudinal_frequency_at_gamma_cm-1": 324, "frequencies_at_zone_boundary_cm-1": {"L": [39, 39, 40, 40, 55, 57, 57, 57, 60, 60, 79, 79, 80, 80, 80, 87, 101, 106, 136, 136, 137, 138, 138, 141, 196, 196, 196, 199, 202, 202, 210, 210, 210, 211, 214, 214, 217, 217, 217, 218, 218, 219, 219, 221, 224, 315, 315, 320], "X": [52, 52, 54, 54, 55, 56, 58, 58, 78, 79, 80, 80, 80, 84, 84, 88, 103, 107, 125, 125, 125, 125, 141, 143, 185, 185, 196, 197, 200, 200, 210, 210, 211, 211, 212, 212, 212, 212, 214, 215, 220, 220, 220, 225, 228, 309, 309, 324]}, "dispersion_cm-1": {"(ζ, 0, 0)": {"ζ = 0": [0, 0, 0, 44, 44, 44, 45, 45, 47, 47, 47, 56, 56, 56, 60, 60, 60, 156, 156, 156, 157, 161, 161, 163, 202, 203, 203, 203, 208, 208, 208, 209, 209, 209, 214, 214, 214, 217, 217, 218, 218, 218, 224, 224, 231, 322, 322, 324], "ζ = 1/2*": [32, 32, 49, 51, 51, 51, 55, 58, 58, 61, 62, 62, 63, 66, 71, 71, 72, 141, 142, 143, 143, 145, 151, 154, 196, 196, 200, 201, 204, 204, 209, 209, 211, 213, 213, 213, 215, 215, 218, 218, 219, 219, 220, 220, 231, 316, 316, 324], "ζ = 1": [52, 52, 54, 54, 55, 56, 58, 58, 78, 79, 80, 80, 80, 84, 84, 88, 103, 107, 125, 125, 125, 125, 141, 143, 185, 185, 196, 197, 200, 200, 210, 210, 211, 211, 212, 212, 212, 212, 214, 215, 220, 220, 220, 225, 228, 309, 309, 324]}, "(ζ, ζ, 0)": {"ζ = 0": [0, 0, 0, 44, 44, 44, 45, 45, 47, 47, 47, 56, 56, 56, 60, 60, 60, 156, 156, 156, 157, 161, 161, 163, 202, 203, 203, 203, 208, 208, 208, 209, 209, 209, 214, 214, 214, 217, 217, 218, 218, 218, 224, 224, 231, 322, 322, 324], "ζ = 1/2*": [33, 47, 49, 50, 60, 60, 61, 62, 63, 67, 68, 69, 72, 75, 76, 78, 85, 125, 126, 136, 138, 141, 143, 147, 188, 192, 195, 201, 203, 209, 211, 211, 212, 212, 213, 214, 215, 215, 217, 217, 217, 218, 219, 219, 225, 315, 315, 320], "ζ = 1": [52, 52, 54, 54, 55, 56, 58, 58, 78, 79, 80, 80, 80, 84, 84, 88, 103, 107, 125, 125, 125, 125, 141, 143, 185, 185, 196, 197, 200, 200, 210, 210, 211, 211, 212, 212, 212, 212, 214, 215, 220, 220, 220, 225, 228, 309, 309, 324]}, "(ζ, ζ, ζ)": {"ζ = 0": [0, 0, 0, 44, 44, 44, 45, 45, 47, 47, 47, 56, 56, 56, 60, 60, 60, 156, 156, 156, 157, 161, 161, 163, 202, 203, 203, 203, 208, 208, 208, 209, 209, 209, 214, 214, 214, 217, 217, 218, 218, 218, 224, 224, 231, 322, 322, 324], "ζ = 1/4*": [23, 23, 45, 45, 48, 50, 50, 54, 58, 60, 60, 62, 62, 63, 68, 68, 72, 140, 147, 147, 148, 151, 151, 155, 199, 199, 199, 203, 205, 205, 208, 211, 211, 211, 214, 214, 215, 216, 216, 216, 218, 218, 222, 222, 229, 319, 319, 322], "ζ = 1/2": [39, 39, 40, 40, 55, 57, 57, 57, 60, 60, 79, 79, 80, 80, 80, 87, 101, 106, 136, 136, 137, 138, 138, 141, 196, 196, 196, 199, 202, 202, 210, 210, 210, 211, 214, 214, 217, 217, 217, 218, 218, 219, 219, 221, 224, 315, 315, 320]}}, "density_of_states": {"bin_width_cm-1": 20, "percent_of_modes": [0, 2, 13, 16, 5, 2, 7, 6, 0, 7, 32, 4, 0, 0, 0, 5, 2]}, "mean_frequency_cm-1": 154, "mean_frequency_by_element_cm-1": {"Ga": 164, "Al": 285, "Sb": 129}, "debye_temperature_of_the_mean_frequency_K": 296, "widest_gap_cm-1": 78, "branch_groups": [{"branches": 24, "range_cm-1": [0, 163], "kinetic_energy_percent": {"Sb": 69, "Ga": 29}}, {"branches": 21, "range_cm-1": [184, 231], "kinetic_energy_percent": {"Ga": 67, "Sb": 33}}, {"branches": 3, "range_cm-1": [309, 324], "kinetic_energy_percent": {"Al": 86, "Sb": 13}}], "zero_point_energy_meV_per_atom": 28.7, "vibrational_free_energy_meV_per_atom": {"50 K": 28, "100 K": 23, "200 K": 0, "298 K": -33, "600 K": -178, "1000 K": -431}, "vibrational_entropy_J_per_K_mol_atoms": {"50 K": 5.5, "100 K": 14.3, "200 K": 27.9, "298 K": 37.1, "600 K": 54.0, "1000 K": 66.6}, "isochoric_heat_capacity_J_per_K_mol_atoms": {"50 K": 8.8, "100 K": 16.6, "200 K": 22.1, "298 K": 23.6, "600 K": 24.6, "1000 K": 24.8}, "isochoric_specific_heat_at_298_K_J_per_g_K": 0.253, "mean_on_site_force_constant_N_per_m": {"Ga": 129, "Al": 139, "Sb": 154}, "rms_displacement_along_one_axis_at_298_K_Å": {"Ga": 0.107, "Al": 0.106, "Sb": 0.099}, "rms_displacement_along_one_axis_at_0_K_Å": {"Ga": 0.045, "Al": 0.054, "Sb": 0.039}}, "ground_state": {"method": "r²SCAN+rVV10", "program": "dft", "energy_above_hull_meV_per_atom": 1, "magnetic_order": "none"}, "notes_on_the_results": {"notes": ["The zone's boundary is listed only where a wave doubles the cell. The softest mode there has 62% of its kinetic energy on Sb and 38% on Ga, and moves the atoms mostly across the wavevector."]}, "run_times": {"this_property": ["r²SCAN+rVV10 single point (16 atoms, 128 k-points): 28 s on 4 vCPUs (AMD EPYC).", "r²SCAN+rVV10 single point, 26 runs: from 28 s (16 atoms, 128 k-points) to 80 s (32 atoms, 64 k-points) on 16 vCPUs (AMD EPYC), summing to 27 min.", "r²SCAN DFPT permittivity and Born charges with their ground state (16 atoms, 5×5×5 k-mesh, further k-points of its own for the field's response): 93 s on 16 vCPUs (AMD EPYC).", "phonopy, phonon spectrum and thermal properties from given force constants (16 atoms): 2 s on 4 vCPUs (AMD EPYC).", "phonopy, phonon density of states from given force constants (16 atoms): 1 s on 4 vCPUs (Intel Xeon).", "phonopy, phonon dispersion from given force constants (16 atoms): 1 s on 4 vCPUs (Intel Xeon).", "Together these used 7.5 vCPU-hours."]}}